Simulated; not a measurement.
{"formula": "Ni3ZnC", "space_group": "Pm-3m", "property": "orbital make-up of the electronic states", "method": {"name": "r²SCAN, with Löwdin's projections of the states", "program": "our DFT code", "known_error": "In our tests on 61 crystals, our DFT code and VASP agreed within 0.05 eV on a centre and 1 point on a share nine times in ten, but another choice of orbitals often changes a share by 10 to 60% of itself, and typically moves a centre by 0.1 eV, or by 0.3 for an early metal's d and 0.7 for a metal's p."}, "notes": ["Our DFT code projects the states on free atoms' orbitals, made orthogonal by Löwdin's method, and our own script averages over energy, so counts and shares are approximate.", "A shell's centre is the mean energy of the middle 80% of its filled states, over all its element's atoms, and its marks are the means around their 10% and 90% points. Its count includes its share of the bonds, so a formally empty shell has one too.", "In our tests against measurement (in arXiv:1505.05245 and arXiv:2007.11150), r²SCAN put the d states of Zn and Cd 1.6 to 3.2 eV too high.", "Energies are from the Fermi level, and states are counted down to −12 eV, or −17 for Zn 3d and C 2p. A shell may have gaps between its marks, so its centre is a mean and needn't be a level. Weight in a distant band can pull a mark far out, and the centre too.", "Densities of states are of both spins, and are converged to about 5%, except beside narrow peaks and in dips. Those at the Fermi level are averaged over about 0.1 eV, so beside a steep edge they take in its tail.", "The rest of the states lies in shells that aren't named, such as most elements' outer s, or in no orbital, as between the atoms. Most metals' empty p shells aren't projected on, so their neighbours' counts and shares take in part of that weight."], "structure": {"cell": {"a": 3.732}, "sites": [["Ni", "3c", 0, 0.5, 0.5], ["Zn", "1a", 0, 0, 0], ["C", "1b", 0.5, 0.5, 0.5]], "relaxed_in": "r²SCAN", "starting_structure": "a calculated one from the Materials Project"}, "values": {"filled_shells": {"Ni 3d": {"electrons_per_atom": 8.8, "centre_eV": -2.11, "lower_mark_eV": -4.6, "upper_mark_eV": -0.7}, "Zn 3d": {"electrons_per_atom": 10.0, "centre_eV": -7.25, "lower_mark_eV": -7.6, "upper_mark_eV": -6.8}, "C 2p": {"electrons_per_atom": 3.6, "centre_eV": -5.82, "lower_mark_eV": -7.8, "upper_mark_eV": -2.5}}, "states_at_the_fermi_level_per_eV_per_atom": 0.89, "mean_states_per_eV_per_atom_in_ranges_from_the_fermi_level": {"−1.5 to 0 eV": 1.26, "−0.3 to 0 eV": 1.13, "0 to 0.3 eV": 0.42, "0 to 1.5 eV": 0.32}, "shares_at_the_fermi_level_percent": {"Ni 3d": 73, "C 2p": 14, "the rest": 13}, "states_at_the_fermi_level_per_eV_per_atom_of_its_element": {"Ni 3d": 1.09, "Zn 3d": 0.004, "C 2p": 0.61}}, "ground_state": {"method": "r²SCAN", "program": "our DFT code", "energy_above_hull_meV_per_atom": 108, "magnetic_order": "none"}, "notes_on_the_results": {"notes": ["Within 1.5 eV of the Fermi level the density of states, per eV and atom and averaged over about 0.1 eV, is highest (2.66) at −1.15 eV. It stays above half of that from −1.38 to −0.78 eV. Within 1.5 eV of the Fermi level it is lowest (0.11) at +1.15 eV."]}, "run_times": {"this_property": ["Our DFT code, r²SCAN single point with density of states (5 atoms, 10×10×10 k-mesh, 18×18×18 k-mesh for the density of states): 13 s on 4 vCPUs (AMD EPYC)."]}}